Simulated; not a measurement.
{"material": "amorphous SiO₂/largely crystalline HfO₂ with an oxide layer of 50% Dy and 50% Zr, at 10.9×10¹⁴ cations/cm²", "family": "thinner and thicker dipole layers between amorphous silica and largely crystalline hafnia", "design": {"dopant": "Dy", "codopant": "Zr", "share": 50, "cations": 12}, "added_cations_1e14_per_cm2": {"Dy": 5.44, "Zr": 5.44}, "method": "Learned potentials made this structure. NEP89 quenched the two films, and PET-MAD relaxed them, and then, with every mass set to 25 u, melted the middle of the stack at 5000 K, held it at 3200 K for 4.5 ps, cooled it to 1400 K in 9 ps and then to 100 K, and relaxed it. r²SCAN in our DFT code at 500 eV (PAW, Γ point, dipole correction) then relaxed it for up to 12 steps, towards 0.12 eV/Å. Atoms tagged 0 stayed where the potentials put them, and those tagged 2 moved as one body. The undoped stacks' and crystalline oxides' values were calculated beforehand in our DFT code, with the same PAW files. A threshold shift is the vacuum step of a blank, which is the same stack with a layer of HfO₂, less this stack's. The learned potential is poor for open 4f shells, so it melted Y in place of Dy, and only the DFT relaxation tells the two apart. There Dy is trivalent, with its 4f electrons held in the core, so their levels are left out of the gap. The blank's layer has as many cations as this one. What HSE06 adds to the blank is taken from a blank with eight. No cell was tested for whether bonds still join the silica to the hafnia.", "check_against_measurements": "At this dose the method failed its check. With La, Al and Y, mean shifts from the blank were 0.37 V off, where predicting no shift gives 0.29, though the three came out in the measured order. From the stack with no layer, which wasn't the check's zero, they were 0.20 V off. The measured values were interpolated or scaled from other doses, and the other elements and quantities are unchecked at this one. Measured with Dy alone, in other stacks: about −0.25 V from a 1 nm cap, of which an unknown share reached the interface (Van Elshocht et al., Journal of Vacuum Science and Technology B 27, 209, 2009). No measured shift was compared for Zr.", "limits": "There is no silicon channel, gate metal or fixed charge, and the layer was put at the interface by hand. The potentials have no explicit long-range electrostatics. PET-MAD's energies favour large dipoles more than r²SCAN's do, so it probably exaggerates differences between layers. The slab's free faces can set its gap. The melt's height is fixed by an assumed volume for each oxide, which the added thickness mostly repeats.", "note": "This is one small glass. Its step scatters from glass to glass by 0.6 to 1.2 V, depending on the layer, so only the mean of many is a prediction. A state's shares are as our DFT code divides it among the atoms, and another division would give other shares.", "caution": "Some of these results are doubtful; see the notes after them.", "zero_of_the_shifts": "The blank only adds HfO₂ to HfO₂, which should shift nothing, yet its vacuum step lies 0.41 ± 0.05 V from that of the stack with no layer, for an unknown cause. So the zero of these shifts is unsure by about that much, and those from the blank were mostly more negative than the measured ones. This layer's mean shift is negative from the blank and positive from the stack with no layer, so the calculation doesn't show which way it moves a threshold.", "threshold_shift_of_all_cells_V": {"mean": -0.297, "standard_error": 0.068, "cells": 128, "mean_from_the_stack_with_no_layer": 0.113}, "r2SCAN": {"vacuum_step_hafnia_less_silica_eV": -1.53, "slab_gap_eV": 4.313, "highest_filled_state_shares": {"O": 0.94, "Si": 0.02, "Hf": 0.0, "Zr": 0.03, "Dy": 0.01}, "lowest_empty_state_shares": {"O": 0.32, "Si": 0.01, "Hf": 0.12, "Zr": 0.54, "Dy": 0.01}, "threshold_shift_V": -1.261, "largest_force_left_eV_per_angstrom": 0.06, "dopants": {"Dy": {"effective_coordination_number": 5.83, "oxygen_bond_angstrom": 2.28, "share_of_its_oxygens_on_Si": 0.45, "share_of_its_oxygens_on_Hf": 0.41}, "Zr": {"effective_coordination_number": 5.26, "oxygen_bond_angstrom": 2.108, "share_of_its_oxygens_on_Si": 0.46, "share_of_its_oxygens_on_Hf": 0.31}}, "Si_O_Si_bridges": 37, "oxygens_on_one_Si": 22, "O_O_bonds": 0}, "structure_from_the_learned_potentials": {"cell_angstrom": [10.5, 10.5, 31.0], "elements": "O O O O O O Si O O O O Si O Si O O O O O O Si Si O O O Si O O Si Si O O Si O O O Si Si O O O Si O Si O Si O O O O O Si Si Si O O Si Si O Si O Si O Si O O O Si O O O Si O Hf Hf O O Hf O Hf Hf O O Hf O O Hf O O O O O Hf Hf Hf O O O O O O Hf O Hf O O O Hf O Hf O Hf Hf Hf O O Hf O O O O O O Hf O O O O O O O O Hf O O O Hf Hf O O Hf Hf O O O Zr O Zr Dy O O O Zr O O O Dy Dy O O O O Zr O O Zr Dy O Dy O Dy O O Zr O O O", "tags": "011100101001001010101011100101000010110010110100011001110010010011011101122211221122222221111111222122221222111221111121211112221121122121222111111111111111111111111111111111111", "positions_angstrom": [[5.513, 0.102, 5.785], [9.413, 0.794, 10.063], [4.057, 4.868, 15.895], [6.073, 6.983, 10.746], [1.048, 9.253, 6.548], [4.401, 6.578, 8.673], [4.312, 3.52, 9.888], [0.268, 1.223, 5.744], [3.946, 1.991, 15.864], [9.171, 1.807, 7.73], [7.974, 6.078, 5.616], [9.268, 2.734, 16.79], [6.774, 4.021, 6.594], [9.333, 6.546, 8.357], [6.735, 0.132, 10.24], [2.059, 8.61, 8.862], [8.89, 9.112, 11.247], [5.366, 3.629, 8.675], [9.495, 6.861, 9.95], [2.837, 3.448, 9.235], [5.079, 7.649, 9.679], [8.251, 4.642, 6.394], [4.469, 4.595, 11.02], [9.836, 7.035, 12.617], [3.715, 6.126, 13.334], [6.03, 10.327, 8.799], [4.247, 4.987, 6.631], [3.792, 0.871, 12.926], [10.263, 1.562, 8.882], [2.366, 8.862, 10.4], [8.074, 7.434, 7.802], [4.642, 2.486, 6.376], [9.298, 1.867, 6.11], [9.106, 3.44, 5.672], [6.927, 3.876, 11.989], [2.879, 0.58, 6.284], [3.136, 1.24, 11.49], [2.123, 8.802, 16.31], [4.71, 0.629, 8.258], [7.489, 8.835, 5.689], [9.757, 1.144, 16.695], [4.408, 0.924, 6.668], [4.97, 3.916, 13.705], [0.231, 0.25, 15.699], [7.22, 0.104, 7.745], [6.069, 8.893, 16.553], [5.75, 8.758, 8.562], [9.016, 5.047, 7.783], [2.831, 7.26, 6.728], [0.076, 3.69, 16.412], [2.525, 10.429, 10.775], [1.318, 0.357, 6.664], [1.547, 7.996, 7.454], [1.572, 3.506, 10.367], [3.13, 9.91, 16.945], [1.302, 4.852, 11.187], [7.268, 7.373, 6.369], [4.265, 6.544, 7.051], [9.828, 10.337, 14.437], [5.257, 3.793, 7.063], [1.049, 0.831, 8.201], [3.726, 4.81, 14.272], [5.643, 7.14, 6.409], [7.098, 10.354, 6.133], [1.987, 2.353, 11.486], [3.852, 8.248, 10.63], [0.276, 7.023, 7.737], [8.253, 0.101, 10.975], [2.2, 4.231, 14.293], [0.292, 2.945, 9.539], [8.124, 0.929, 5.472], [9.904, 7.821, 11.209], [0.605, 9.381, 16.528], [0.475, 1.93, 25.098], [0.476, 7.185, 25.096], [5.728, 3.083, 25.519], [0.501, 9.828, 19.856], [4.0, 6.074, 21.331], [9.229, 8.335, 25.521], [9.226, 9.77, 23.992], [0.425, 0.826, 21.326], [9.301, 9.975, 21.881], [2.22, 8.333, 25.522], [7.475, 7.186, 25.101], [7.475, 0.681, 23.511], [3.975, 0.681, 23.509], [2.226, 4.519, 23.999], [5.726, 8.334, 25.528], [9.226, 5.892, 25.469], [5.315, 9.806, 15.413], [4.415, 2.203, 20.128], [9.4, 7.2, 18.12], [3.584, 0.221, 14.864], [2.239, 8.641, 20.226], [7.695, 0.74, 21.444], [9.137, 4.79, 21.87], [7.479, 3.407, 23.704], [3.976, 5.932, 23.514], [0.479, 5.924, 23.516], [2.478, 2.278, 18.017], [0.477, 3.398, 23.707], [3.975, 7.183, 25.1], [5.723, 0.643, 25.466], [2.224, 9.768, 23.991], [2.158, 1.955, 21.523], [0.475, 8.648, 23.698], [2.228, 5.891, 25.47], [5.727, 4.524, 23.995], [3.881, 7.413, 19.458], [3.801, 0.845, 21.457], [3.892, 10.014, 19.88], [5.725, 9.771, 23.997], [9.229, 4.521, 23.998], [7.386, 6.168, 21.376], [5.706, 7.324, 16.946], [9.272, 2.002, 21.765], [5.828, 3.579, 19.472], [5.753, 10.282, 21.718], [2.224, 3.08, 25.527], [0.226, 2.149, 19.802], [3.976, 3.406, 23.71], [0.242, 4.758, 19.858], [2.249, 4.808, 21.777], [5.822, 8.937, 20.001], [7.594, 8.891, 15.91], [9.224, 0.64, 25.465], [3.976, 8.654, 23.712], [0.475, 0.674, 23.513], [5.715, 4.81, 21.75], [7.682, 9.894, 19.929], [7.474, 5.933, 23.517], [2.056, 4.906, 17.573], [9.391, 8.474, 19.76], [9.226, 3.082, 25.524], [5.724, 5.892, 25.469], [5.784, 4.963, 17.81], [7.476, 1.937, 25.094], [0.498, 6.051, 21.367], [7.475, 8.655, 23.71], [2.224, 0.638, 25.463], [3.974, 1.933, 25.095], [9.174, 3.4, 20.214], [2.223, 9.955, 21.846], [2.373, 7.31, 21.686], [3.988, 4.855, 19.586], [0.214, 5.91, 16.969], [8.517, 5.726, 16.32], [7.413, 6.23, 17.892], [8.629, 7.177, 14.592], [6.14, 1.705, 14.288], [8.048, 2.662, 15.715], [1.078, 8.179, 11.204], [2.161, 3.105, 16.274], [5.653, 7.417, 21.461], [7.204, 2.424, 20.43], [2.244, 7.347, 17.022], [1.391, 6.019, 12.992], [7.844, 0.506, 14.845], [4.482, 2.016, 10.773], [7.768, 0.849, 12.36], [1.557, 1.168, 15.354], [9.178, 7.265, 21.327], [5.818, 5.619, 12.255], [6.92, 6.382, 13.684], [5.82, 2.399, 17.867], [3.847, 6.018, 17.781], [2.066, 3.435, 19.846], [0.744, 7.359, 19.804], [5.884, 3.321, 15.869], [7.54, 4.979, 19.708], [4.236, 0.936, 18.061], [8.738, 3.246, 18.203], [2.503, 8.991, 14.732], [6.041, 2.259, 12.435], [5.825, 9.648, 17.997], [0.303, 6.454, 15.13], [7.247, 7.5, 19.526]]}, "structure_after_r2SCAN": {"cell_angstrom": [10.5, 10.5, 31.0], "elements": "O O O O O O Si O O O O Si O Si O O O O O O Si Si O O O Si O O Si Si O O Si O O O Si Si O O O Si O Si O Si O O O O O Si Si Si O O Si Si O Si O Si O Si O O O Si O O O Si O Hf Hf O O Hf O Hf Hf O O Hf O O Hf O O O O O Hf Hf Hf O O O O O O Hf O Hf O O O Hf O Hf O Hf Hf Hf O O Hf O O O O O O Hf O O O O O O O O Hf O O O Hf Hf O O Hf Hf O O O Zr O Zr Dy O O O Zr O O O Dy Dy O O O O Zr O O Zr Dy O Dy O Dy O O Zr O O O", "tags": "011100101001001010101011100101000010110010110100011001110010010011011101122211221122222221111111222122221222111221111121211112221121122121222111111111111111111111111111111111111", "positions_angstrom": [[5.513, 0.102, 5.785], [9.476, 0.657, 9.977], [4.411, 4.604, 15.599], [6.172, 6.949, 10.667], [1.048, 9.253, 6.548], [4.401, 6.578, 8.673], [4.312, 3.551, 9.865], [0.268, 1.223, 5.744], [4.237, 1.724, 15.536], [9.171, 1.807, 7.73], [7.974, 6.078, 5.616], [9.566, 2.437, 16.391], [6.774, 4.021, 6.594], [9.333, 6.546, 8.357], [6.763, 0.13, 10.254], [2.059, 8.61, 8.862], [8.95, 8.969, 11.17], [5.366, 3.629, 8.675], [9.548, 6.772, 9.942], [2.837, 3.448, 9.235], [5.119, 7.627, 9.67], [8.251, 4.642, 6.394], [4.443, 4.673, 10.944], [10.036, 6.902, 12.54], [4.056, 5.995, 13.21], [6.03, 10.327, 8.799], [4.247, 4.987, 6.631], [4.03, 0.756, 12.665], [10.263, 1.562, 8.882], [2.429, 8.861, 10.374], [8.074, 7.434, 7.802], [4.642, 2.486, 6.376], [9.298, 1.867, 6.11], [9.106, 3.44, 5.672], [6.984, 3.611, 11.582], [2.879, 0.58, 6.284], [3.203, 1.233, 11.36], [2.453, 8.537, 15.923], [4.71, 0.629, 8.258], [7.489, 8.835, 5.689], [10.038, 0.843, 16.278], [4.408, 0.924, 6.668], [5.191, 3.657, 13.396], [0.527, -0.038, 15.278], [7.22, 0.104, 7.745], [6.376, 8.601, 16.172], [5.75, 8.758, 8.562], [9.016, 5.047, 7.783], [2.831, 7.26, 6.728], [0.386, 3.379, 16.076], [2.54, 10.442, 10.668], [1.318, 0.357, 6.664], [1.547, 7.996, 7.454], [1.592, 3.489, 10.369], [3.443, 9.679, 16.533], [1.367, 4.856, 11.15], [7.268, 7.373, 6.369], [4.265, 6.544, 7.051], [10.107, 10.054, 14.036], [5.257, 3.793, 7.063], [1.049, 0.831, 8.201], [4.013, 4.602, 14.006], [5.643, 7.14, 6.409], [7.098, 10.354, 6.133], [2.057, 2.341, 11.48], [3.915, 8.26, 10.626], [0.276, 7.023, 7.737], [8.359, -0.041, 10.891], [2.48, 4.073, 14.044], [0.276, 2.913, 9.603], [8.124, 0.929, 5.472], [10.028, 7.729, 11.169], [0.933, 9.109, 16.123], [0.818, 1.644, 24.626], [0.819, 6.899, 24.624], [6.071, 2.797, 25.047], [0.845, 9.566, 19.391], [4.337, 5.829, 20.894], [9.572, 8.048, 25.049], [9.569, 9.484, 23.52], [0.767, 0.56, 20.862], [9.642, 9.678, 21.396], [2.563, 8.046, 25.05], [7.818, 6.9, 24.629], [7.818, 0.394, 23.039], [4.318, 0.394, 23.037], [2.569, 4.233, 23.527], [6.069, 8.048, 25.056], [9.569, 5.606, 24.997], [5.647, 9.488, 15.006], [4.728, 1.968, 19.706], [9.672, 6.99, 17.716], [3.927, -0.04, 14.538], [2.572, 8.372, 19.754], [8.025, 0.457, 20.975], [9.502, 4.513, 21.412], [7.822, 3.121, 23.232], [4.318, 5.646, 23.042], [0.822, 5.637, 23.044], [2.77, 1.982, 17.634], [0.82, 3.111, 23.235], [4.318, 6.896, 24.628], [6.066, 0.356, 24.994], [2.567, 9.481, 23.519], [2.484, 1.69, 21.075], [0.818, 8.361, 23.226], [2.571, 5.604, 24.998], [6.07, 4.237, 23.523], [4.293, 7.185, 19.075], [4.12, 0.584, 21.006], [4.206, 9.77, 19.436], [6.068, 9.485, 23.525], [9.572, 4.235, 23.526], [7.73, 5.912, 20.938], [6.013, 7.037, 16.557], [9.606, 1.707, 21.312], [6.158, 3.325, 19.083], [6.083, 10.007, 21.258], [2.566, 2.793, 25.055], [0.568, 1.898, 19.363], [4.319, 3.119, 23.238], [0.532, 4.524, 19.33], [2.565, 4.542, 21.316], [6.116, 8.651, 19.582], [7.914, 8.595, 15.586], [9.567, 0.354, 24.993], [4.319, 8.368, 23.24], [0.818, 0.387, 23.041], [6.058, 4.53, 21.277], [8.012, 9.627, 19.455], [7.817, 5.647, 23.045], [2.378, 4.626, 17.215], [9.713, 8.258, 19.349], [9.569, 2.796, 25.052], [6.067, 5.606, 24.997], [6.117, 4.693, 17.448], [7.819, 1.65, 24.622], [0.826, 5.784, 20.885], [7.818, 8.368, 23.238], [2.567, 0.352, 24.991], [4.318, 1.646, 24.623], [9.499, 3.113, 19.775], [2.555, 9.681, 21.381], [2.689, 7.047, 21.22], [4.301, 4.612, 19.176], [0.509, 5.592, 16.758], [8.864, 5.327, 16.064], [7.714, 5.967, 17.533], [8.898, 6.87, 14.417], [6.33, 1.426, 14.041], [8.368, 2.408, 15.294], [1.172, 8.154, 11.182], [2.443, 2.81, 15.894], [5.992, 7.151, 21.087], [7.523, 2.159, 20.029], [2.646, 7.128, 16.698], [1.7, 6.029, 12.906], [8.125, 0.259, 14.533], [4.513, 2.033, 10.643], [7.992, 0.711, 12.272], [1.85, 0.893, 14.954], [9.535, 6.989, 20.876], [6.051, 5.411, 12.043], [7.195, 5.994, 13.526], [6.163, 2.135, 17.48], [4.179, 5.75, 17.386], [2.395, 3.188, 19.409], [1.091, 7.082, 19.31], [6.213, 3.088, 15.521], [7.906, 4.71, 19.287], [4.556, 0.708, 17.67], [9.009, 2.876, 17.813], [2.829, 8.692, 14.338], [6.187, 1.975, 12.175], [6.119, 9.372, 17.592], [0.622, 6.212, 14.942], [7.555, 7.222, 19.166]]}, "notes_on_the_results": {"known_limit": "Where our DFT code holds a lanthanide's 4f shell in the core, it uses pslibrary's PAW files with an added f projector. That projector was set by agreement with VASP, so a repeat in VASP isn't wholly independent. "}, "run_times": ["melt and quench of 2 cells with the learned potential PET-MAD, 64 runs (177 atoms): 2,281 to 5,021 s each on 4 vCPUs (AMD EPYC, Intel Xeon).", "r²SCAN relaxation in our DFT code, 128 runs (177 atoms): 111 to 1,542 s each on 16 vCPUs (AMD EPYC, Intel Xeon).", "HSE06 single point in our DFT code, 4 runs (177 atoms): 526 to 774 s each on 16 vCPUs (AMD EPYC)."]}